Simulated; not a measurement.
{"formula": "ScTi2Te4", "space_group": "C2/m", "property": "orbital make-up of the electronic states", "method": {"name": "r²SCAN+rVV10, with Löwdin's projections of the states", "program": "our DFT code", "known_error": "In our tests on 61 crystals, our DFT code and VASP agreed within 0.05 eV on a centre and 1 point on a share nine times in ten, but another choice of orbitals often changes a share by 10 to 60% of itself, and typically moves a centre by 0.1 eV, or by 0.3 for an early metal's d and 0.7 for a metal's p."}, "notes": ["Our DFT code projects the states on free atoms' orbitals, made orthogonal by Löwdin's method, and our own script averages over energy, so counts and shares are approximate.", "A shell's centre is the mean energy of the middle 80% of its filled states, over all its element's atoms, and its marks are the means around their 10% and 90% points. Its count includes its share of the bonds, so a formally empty shell has one too.", "Energies are from the Fermi level, and states are counted down to −17 eV. A shell may have gaps between its marks, so its centre is a mean and needn't be a level. Weight in a distant band can pull a mark far out, and the centre too.", "Densities of states are of both spins, and are converged to about 5%, except beside narrow peaks and in dips. Those at the Fermi level are averaged over about 0.1 eV, so beside a steep edge they take in its tail.", "The rest of the states lies in shells that aren't named, such as most elements' outer s, or in no orbital, as between the atoms. Most metals' empty p shells aren't projected on, so their neighbours' counts and shares take in part of that weight.", "The d shell of Sc is wide enough to take in part of the neighbours' states, so its weight in the filled states and at the Fermi level can be too high.", "These states are calculated without spin–orbit coupling, which would split Te 5p.", "The remaining notes are on the crystal's structure and ground state.", "r²SCAN+rVV10 can give a metal moments that are too large, or that the real one lacks, and can choose the wrong order."], "caution": "The crystal's structure or ground state is in some doubt; see the notes after the results.", "values": {"filled_shells": {"Sc 3d": {"electrons_per_atom": 1.8, "centre_eV": -3.09, "lower_mark_eV": null, "upper_mark_eV": -0.9}, "Ti 3d": {"electrons_per_atom": 2.9, "centre_eV": -2.06, "lower_mark_eV": -5.3, "upper_mark_eV": -0.4}, "Te 5s": {"electrons_per_atom": 1.8, "centre_eV": -11.88, "lower_mark_eV": -12.6, "upper_mark_eV": -10.3}, "Te 5p": {"electrons_per_atom": 4.6, "centre_eV": -3.53, "lower_mark_eV": -5.3, "upper_mark_eV": -2.1}}, "states_at_the_fermi_level_per_eV_per_atom": 0.4, "mean_states_per_eV_per_atom_in_ranges_from_the_fermi_level": {"−1.5 to 0 eV": 0.32, "−0.3 to 0 eV": 0.26, "0 to 0.3 eV": 0.7, "0 to 1.5 eV": 1.08}, "shares_at_the_fermi_level_percent": {"Ti 3d": 69, "Sc 3d": 20, "Te 5p": 7, "the rest": 5}, "states_at_the_fermi_level_per_eV_per_atom_of_its_element": {"Sc 3d": 0.55, "Ti 3d": 0.97, "Te 5s": 0.003, "Te 5p": 0.048}}, "structure": {"cell": {"a": 14.841, "b": 3.942, "c": 7.012, "beta": 116.63}, "sites": [["Sc", "2a", 0, 0, 0], ["Ti", "4i", 0.253, 0, 0.2981], ["Te", "4i", 0.1137, 0, 0.458], ["Te", "4i", 0.3602, 0, 0.0256]], "relaxed_in": "r²SCAN+rVV10", "starting_structure": "a calculated one from the Alexandria database"}, "ground_state": {"method": "r²SCAN+rVV10", "program": "our DFT code", "energy_above_hull_meV_per_atom": 7, "magnetic_order": "antiferromagnetic", "kind_of_order_is_decided_in_this_method": false}, "notes_on_the_results": {"notes": ["Part of Sc 3d lies far down, among the s bands, which pull its lower mark down to −7.8 eV, so that isn't given as a value.", "Within 1.5 eV of the Fermi level the density of states, per eV and atom and averaged over about 0.1 eV, is highest (1.47) at +0.70 eV. Within 1.5 eV of the Fermi level it is lowest (0.11) at −1.25 eV.", "The remaining notes are on the crystal's structure and ground state.", "The magnetic order is undecided, since the lowest states are too close to rank with confidence."]}, "run_times": {"this_property": ["Our DFT code, r²SCAN+rVV10 single point with density of states (14 atoms, 135 k-points, 850-point k-mesh for the density of states, spin-polarised): 78 s on 16 vCPUs (AMD EPYC)."]}}